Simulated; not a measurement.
{"formula": "AgZnPO4", "space_group": "P2_1/c", "property": "point defect", "of": {"defect": "F on O's site", "site": ["O", "4e", 0.0709, 0.1221, 0.1905]}, "method": {"name": "r²SCAN supercell at one k-point, searched from several starting structures in PBEsol, corrected for its size, and set against HSE06's band edges", "program": "VASP 6.6.1, with our DFT code for the band edges and the permittivity, and pydefect 0.10.1 for the correction"}, "notes": ["The remaining notes are on the crystal's structure and ground state.", "r²SCAN puts Cu's and Ag's filled d levels too high, so such a compound's gap is typically 0.8 to 1.5 eV too narrow, and can close."], "structure": {"cell": {"a": 5.119, "b": 10.447, "c": 8.871, "beta": 124.08}, "sites": [["Ag", "4e", 0.1705, 0.1058, 0.4843], ["Zn", "4e", 0.3429, 0.6579, 0.5262], ["P", "4e", 0.3853, 0.1059, 0.2066], ["O", "4e", 0.0709, 0.1221, 0.1905], ["O", "4e", 0.3509, 0.671, 0.1155], ["O", "4e", 0.351, 0.1645, 0.0377], ["O", "4e", 0.4771, 0.5371, 0.7237]], "relaxed_in": "r²SCAN", "starting_structure": "a measured one from the Crystallography Open Database"}, "values": {"host_band_gap_eV": 3.59, "stable_charges": [1, -1], "transition_levels": [{"charges": "+1/-1", "above_valence_band_eV": 2.88, "below_conduction_band_eV": 0.71}], "formation_energy_with_fermi_level_at_valence_band_top_eV": {"+1": -0.37, "-1": 5.39}, "formation_energy_with_fermi_level_in_mid_gap_eV": 1.42, "growth_for_these_energies": {"favours_the_defect": "most", "chemical_potentials_from_elements_at_0_K_eV": {"F": -2.64, "O": -1.17}, "in_equilibrium_with": ["elemental Ag", "solid Ag₃PO₄ (structure by analogy)", "solid Zn₂P₂O₇ from the Materials Project", "solid Zn₂(PO₄)F (structure by analogy)"]}}, "ground_state": {"method": "r²SCAN", "program": "our DFT code", "energy_above_hull_meV_per_atom": 0, "magnetic_order": "none"}, "notes_on_the_results": {"notes": ["Charges from +1 to −1 were calculated, in a supercell of 112 atoms whose images lie 12.5 Å apart. There, at one mean-value k-point, away from Γ, VASP relaxed 13 defect structures with PBEsol, and then, with r²SCAN, the best at each charge that the defect held. A relaxation stops, often at its first step in the second functional, once it is predicted to gain under 4 meV more in the first or 8 meV in the second, and that gain is counted. One that runs out of steps may have up to 50 meV left. The size correction (after Kumagai and Oba) uses a static permittivity of 5.9 to 7.4 by axis. Of three sites it is on the one that is lowest at a charge of +1, by 0.06 and 0.16 eV in PBEsol. Its other charges were started only there, and on another site its levels may differ. Of the four sites that O has, only three were calculated.", "Aligned by the mean electrostatic potential, HSE06's valence-band top lies 0.90 eV below r²SCAN's, and its conduction-band bottom 0.47 eV above r²SCAN's, whose gap is 2.22 eV with the supercell's settings. Unless it is said below, a deep level stays put while those edges move, so its depth changes by that edge's shift.", "The level (+1/−1) takes more than one electron at once (negative U), and there the charge 0 lies 0.57 eV higher by a hydrogen-like estimate.", "At a charge of +1, it has 1 P at 1.61 Å, where O had 1 P at 1.54 Å and 1 Zn at 1.94 Å (of which 1 Zn is now 2.26 Å away), and one Ag atom has moved 0.7 Å away from the defect's site. At a charge of −1, it has 1 Zn at 2.06 Å and 3 Ag at 2.43 to 2.66 Å, where O had 1 P at 1.54 Å, 1 Zn at 1.94 Å and 1 Ag at 2.37 Å (of which 1 P is now 3.86 Å away), and lies 2.8 Å off the site, and one Ag atom has moved 1.5 Å towards the defect's site.", "F₂ and O₂ are taken as no richer than at 1000 K and 1 bar, and all else is at 0 K. With the Fermi level less than 0.37 eV above the valence-band top its energy is below zero, so it would form until it had pushed the Fermi level back.", "At a charge of −1 it has moved so far that it is really an interstitial beside a vacancy. Only the nearest neighbours are listed, so longer bonds may be left out. HSE06 often makes so wide a gap too narrow, by a few tenths of an eV or, in the widest, by over 2 eV, so levels may lie further from one edge or both than is given, and one just inside the true gap may be missed. The edges' error also passes into the formation energies of charged states, and of those with a shallow or localised carrier.", "The remaining notes are on the crystal's structure and ground state.", "An estimate puts this formula's other structure higher. It rests on a stored DFT result in our DFT code's r²SCAN+rVV10, shifted by a fit to the scale of our DFT code's r²SCAN. Only the shift depends on a structure that a learned potential relaxed."], "on_the_method": {"known_error": "Twenty donors' levels were 0.15 eV from measured ones on average, but the seven deeper than 0.1 eV were 0.4 off and the worst 1.4; formation energies were 0.5 eV off for Schottky and Frenkel pairs, nearly all in halides, and a like calculation of neutral oxygen vacancies was 0.8 eV off."}}, "run_times": {"this_property": ["Our DFT code, r²SCAN single point (28 atoms, 36 k-points): 16 s on 4 vCPUs (Intel Xeon Platinum 8488C).", "Our DFT code, HSE06 single point with band energies (28 atoms, 45 k-points, bands at 3 k-points): 7.2 min on 16 vCPUs (Intel Xeon).", "Our DFT code, r²SCAN single point with band energies (28 atoms, 72 k-points, bands at 4 k-points): 6 s on 16 vCPUs (AMD EPYC).", "Our DFT code, r²SCAN DFPT Γ-point phonons, permittivity and Born charges with their ground state (28 atoms, 54 k-points, further k-points of its own for the field's response): 3.5 min on 16 vCPUs (AMD EPYC).", "pydefect, finite-size charge corrections, 12 runs: 2 to 4 s each on 4 vCPUs, summing to 29 s.", "Its runs, timed or not, include those on the perfect crystal, and any on an element, but not those behind its hull of competing phases."]}}